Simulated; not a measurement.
{"formula": "In5S5Cl", "space_group": "P2_1/m", "property": "electronic permittivity and Born charges", "method": {"name": "HSE06 perturbation theory, with the ions held, on the structure from r²SCAN", "program": "dft", "known_error": "In our tests of HSE06 on 19 crystals without moments, the electronic permittivity was typically 2% from the measured one, and at worst 35% too low."}, "notes": ["The indices and the reflectance, at normal incidence, hold well below the gap and above the vibrations, and the polarisability is by Clausius and Mossotti's relation. A single permittivity is a mean over directions, and the single index and the reflectance follow from the mean electronic permittivity. The principal indices are listed lowest first, and the birefringence is their spread.", "Tensors have x along a and y in the plane of a and b, and a Born tensor is that of the atom at its site's listed position, with a row for each direction of the field. An element's sites are numbered in the structure's order.", "The structure's stability wasn't tested in HSE06.", "The remaining notes are on the crystal's structure and ground state.", "The gap in r²SCAN is typically 20 to 30% too narrow, by our tests."], "caution": "Some of these results are doubtful; see the notes after them.", "values": {"electronic_permittivity": 6.79, "refractive_index": 2.61, "principal_refractive_indices": [2.554, 2.591, 2.67], "birefringence": 0.116, "reflectance_below_the_gap": 0.198, "electronic_polarisability_Å3_per_formula_unit": 42.2, "electronic_permittivity_tensor": [[7.13, 0, 0.03], [0, 6.71, 0], [0.03, 0, 6.53]], "born_charges_e": [{"site": "In1", "mean": 2.63, "tensor": [[2.69, 0, -0.19], [0, 3.02, 0], [0.1, 0, 2.17]]}, {"site": "In2", "mean": 3.45, "tensor": [[2.76, 0, 0.36], [0, 3.82, 0], [0.59, 0, 3.77]]}, {"site": "In3", "mean": 2.37, "tensor": [[2.59, 0, 0.18], [0, 1.99, 0], [0, 0, 2.52]]}, {"site": "In4", "mean": 3.61, "tensor": [[4.01, 0, -0.36], [0, 4.13, 0], [-0.56, 0, 2.68]]}, {"site": "In5", "mean": 2.57, "tensor": [[2.35, 0, 0.47], [0, 2.62, 0], [0.14, 0, 2.73]]}, {"site": "S1", "mean": -2.24, "tensor": [[-2.11, 0, -0.04], [0, -2.32, 0], [-0.09, 0, -2.3]]}, {"site": "S2", "mean": -2.56, "tensor": [[-2.54, 0, 0.05], [0, -2.78, 0], [0.11, 0, -2.35]]}, {"site": "S3", "mean": -2.5, "tensor": [[-2.09, 0, 0.08], [0, -2.85, 0], [0.07, 0, -2.56]]}, {"site": "S4", "mean": -2.59, "tensor": [[-3.3, 0, -0.67], [0, -2.19, 0], [-0.4, 0, -2.29]]}, {"site": "S5", "mean": -2.72, "tensor": [[-2.64, 0, -0.11], [0, -3.36, 0], [-0.39, 0, -2.18]]}, {"site": "Cl", "mean": -2.0, "tensor": [[-1.73, 0, 0.22], [0, -2.07, 0], [0.42, 0, -2.18]]}]}, "structure": {"cell": {"a": 8.979, "b": 3.932, "c": 15.253, "beta": 93.8}, "sites": [["In", "2e", 0.0429, 0.25, 0.1445], ["In", "2e", 0.1365, 0.25, 0.5635], ["In", "2e", 0.3665, 0.25, 0.3428], ["In", "2e", 0.6569, 0.25, 0.9457], ["In", "2e", 0.7622, 0.25, 0.2089], ["S", "2e", 0.0344, 0.25, 0.4005], ["S", "2e", 0.1665, 0.25, 1.0008], ["S", "2e", 0.3175, 0.25, 0.6998], ["S", "2e", 0.5348, 0.25, 0.0991], ["S", "2e", 0.791, 0.25, 0.7977], ["Cl", "2e", 0.673, 0.25, 0.4925]], "relaxed_in": "r²SCAN", "starting_structure": "a measured one from the Crystallography Open Database"}, "ground_state": {"method": "r²SCAN", "program": "dft", "energy_above_hull_meV_per_atom": 7, "magnetic_order": "none"}, "notes_on_the_results": {"notes": ["Those differ slightly, which adds to the error of any difference between the runs, and can by itself fail a check.", "The field's first k-mesh was too coarse, so HSE06's response is from a finer one."]}, "run_times": {"this_property": ["HSE06 single point (22 atoms, 8 k-points): 22 s on 16 vCPUs (Intel Xeon).", "HSE06 DFPT permittivity and Born charges with their ground state (22 atoms, 8 k-points): 9.1 min on 32 vCPUs (Intel Xeon).", "r²SCAN DFPT permittivity and Born charges with their ground state (22 atoms, 8 k-points): 82 s on 16 vCPUs (Intel Xeon).", "r²SCAN DFPT permittivity and Born charges with their ground state (22 atoms, 30 k-points, further k-points of its own for the field's response): 54 s on 16 vCPUs (Intel Xeon).", "HSE06 DFPT permittivity and Born charges with their ground state (22 atoms, 32 k-points, further k-points of its own for the field's response): 4.8 min on 32 vCPUs (Intel Xeon).", "Together these used 8.1 vCPU-hours."]}}